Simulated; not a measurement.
{"formula": "Zr3N4", "space_group": "I-43d", "property": "the band gap in LAK, TASK, mTASK or HLE17, semilocal stand-ins for a hybrid", "method": {"name": "a meta-GGA made for gaps, starting from the crystal as relaxed in r²SCAN", "program": "VASP 6.6.1", "settings": {"functional": "TASK"}, "run_in": "TASK", "in_general": "Each meta-GGA is self-consistent on the ground state's structure and magnetic order, without spin–orbit coupling. Against measured gaps, our mean signed errors for s–p semiconductors and for insulators over 4.5 eV were: TASK +0.1 and −0.5 eV, mTASK +0.4 and +0.5, LAK −0.2 and −2.4, HLE17 −0.3 and −1.7, and r²SCAN −0.6 and −2.5. All were low for oxides with empty d shells, and TASK averaged −0.7 in oxides and fluorides. VASP gives the levels, and our own scripts find the band edges. Any check in GPAW calls Libxc through a wrapper of our own for LAK and HLE17, and makes some of its PAW files afresh."}, "structure": {"cell": {"a": 6.776}, "sites": [["Zr", "12a", 0.375, 0, 0.25], ["N", "16c", 0.0647, 0.0647, 0.0647]], "relaxed_in": "r²SCAN", "starting_structure": "a measured one from the Crystallography Open Database"}, "values": {"band_gap_in_TASK_in_eV": 1.3, "excess_of_the_least_direct_gap_over_the_band_gap_in_TASK_in_eV": 0}, "notes_on_the_results": {"notes": ["Band gap in TASK, by VASP, on the structure that r²SCAN gave: 1.30 eV, direct, at Γ.", "Band gap in r²SCAN itself, by our DFT code in the ground state: 1.01 eV, direct, at Γ."]}, "run_times": {"this_calculation": ["VASP, TASK ground state and band-edge search (14 atoms, 4×4×4 k-mesh): 2.6 min on 16 vCPUs (AMD EPYC)."]}}